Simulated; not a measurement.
{"formula": "I", "space_group": "Cmce", "property": "relaxed structure and ground state", "method": {"name": "BLYP", "program": "dft", "in_general": "The crystal is relaxed with density functional theory in a plane-wave PAW code, using BLYP, a GGA functional, with spin. DFT starts from a learned potential's guess (PET-MAD or PET-OMat) where that lies near the starting structure, and from the starting structure too where the guess goes far. A few collinear magnetic orders are tried wherever a moment survives, and the relaxation keeps the starting symmetry unless such an order lowers it. All this is at 0 K, for perfectly ordered crystals, without zero-point energy, spin–orbit coupling, a Hubbard U or long-range dispersion forces.", "caveats": ["Spin–orbit coupling, which is left out, may narrow this gap. In our tests on 207 iodides, pooled over methods from PBE and r²SCAN to hybrids and G₀W₀, it took 0.2 eV off the gap in the median, and up to 0.5."]}, "caution": "Some of these results are doubtful; see the notes after them.", "values": {"volume_Å3_per_atom": 105.45, "density_g_per_cm3": 2.0, "formation_energy_eV_per_atom": 0.0, "band_gap_eV": 1.06, "least_direct_gap_eV": 1.06, "magnetic_order": "none"}, "structure": {"cell": {"a": 16.907, "b": 4.985, "c": 10.01}, "sites": [["I", "8f", 0, 0.1476, 0.1211]], "relaxed_in": "BLYP", "starting_structure": "a measured one from the Crystallography Open Database", "before_relaxation": {"space_group": "Cmce", "cell": {"a": 7.255, "b": 4.795, "c": 9.78}, "sites": [["I", "8f", 0, 0.15, 0.117]]}}, "measured": ["The calculation began from the structure of COD 1010091 (Harris et al., Journal of the American Chemical Society, 1928, doi:10.1021/ja01393a009)."], "notes_on_the_results": {"notes": ["Relaxed I: space group Cmce, 4 atoms in the primitive cell, 105.45 Å³ per atom, 2.00 g/cm³", "Neighbours: I has 1 I at 2.84 Å.", "The strongest bonds, judged by their lengths, form separate I₂ groups, and the shortest contact between those is I–I at 3.59 Å.", "DFT ends in this structure from a learned potential's guess, which lay near the starting structure.", "Formation energy: 0.000 eV per atom, from solid I₂ (space group Cmce).", "Magnetism: no moments survive from a start with parallel spins.", "Band gap (BLYP): 1.06 eV, direct, at Γ. Spin–orbit coupling, which is left out, may narrow this gap. In our tests on 207 iodides, pooled over methods from PBE and r²SCAN to hybrids and G₀W₀, it took 0.2 eV off the gap in the median, and up to 0.5."], "on_the_method": {"caveats": ["Its layers, chains or molecules are all but unbound in this functional, so its volume probably depends on where the relaxation stopped."]}}, "run_times": {"this_calculation": ["BLYP single point (4 atoms, 75 k-points, spin-polarised): 4 s on 4 vCPUs (Intel Xeon).", "BLYP relaxation, unconverged (4 atoms, 75 k-points, 30 steps): 2.4 min on 4 vCPUs (Intel Xeon).", "BLYP relaxation, 2 runs (4 atoms): 4 s (45 k-points, 2 steps) and 2.9 min (120 k-points, 19 steps) on 4 vCPUs (AMD EPYC).", "BLYP single point with band energies, 6 runs (4 atoms, 24 k-points, cell with vacuum): from 5 s (bands at 21 k-points) to 17 s (bands at 49 k-points) on 4 vCPUs (AMD EPYC), summing to 55 s.", "Together these used 26 vCPU-minutes."]}}